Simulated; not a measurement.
{"formula": "Y2Ir3Pd2B4", "space_group": "Fmmm", "property": "plasma frequency and Fermi velocity", "method": {"name": "r²SCAN", "program": "The DFT code and BoltzTraP2 26.3.1", "known_error": "In our tests on 28 metals, its plasma frequencies missed the measured ones by 13% in the median and were mostly too high, most of all in the magnets Fe and FeSn, at 1.7 and 2.6 times the measured."}, "notes": ["BoltzTraP2 interpolated the bands from 240 irreducible k-points. The sums over the Fermi surface are at 300 K, without spin–orbit coupling. The plasma frequency is Drude's, unscreened. All electrons are taken to have one mean free path λ, which isn't calculated. Correlations that make electrons heavier are left out."], "structure": {"cell": {"a": 5.392, "b": 9.99, "c": 11.375}, "sites": [["Y", "8i", 0, 0, 0.3527], ["Ir", "4a", 0, 0, 0], ["Ir", "8f", 0.25, 0.25, 0.25], ["Pd", "8e", 0.25, 0.25, 0], ["B", "16m", 0, 0.1456, 0.1408]], "relaxed_in": "r²SCAN", "starting_structure": "a calculated one from the Open Quantum Materials Database"}, "values": {"plasma_frequency_eV": 3.02, "rms_fermi_velocity_1e5_m_per_s": 3.38, "resistivity_times_mean_free_path_1e-16_ohm_m2": 20.0, "lowest_plasma_frequency_eV": 2.68, "highest_plasma_frequency_eV": 3.3, "resistivity_times_mean_free_path_along_best_axis_1e-16_ohm_m2": 16.7, "resistivity_times_mean_free_path_along_worst_axis_1e-16_ohm_m2": 25.0}, "ground_state": {"method": "r²SCAN", "program": "dft", "energy_above_hull_meV_per_atom": 81, "magnetic_order": "none"}, "notes_on_the_results": {"notes": ["The plasma frequency is 3.30 eV along a, 3.06 along b and 2.68 along c, with a root mean square of 3.02. On their own k-mesh, these sums have 0.43 states per eV and atom at the Fermi level.", "The resistivity times λ is 16.7 × 10⁻¹⁶ Ω m² along a, 20.0 along b and 25.0 along c, with a harmonic mean of 20.0."]}, "run_times": {"this_property": ["r²SCAN single point with band energies, 3 runs (11 atoms, 320 k-points): from 7 s (bands at 240 k-points) to 19 s (bands at 320 k-points) on 16 vCPUs, summing to 35 s.", "BoltzTraP2, band interpolation and Boltzmann transport, 2 runs (11 atoms, 6 bands): 4 s (99 irreducible k-points) and 4 s (240 irreducible k-points) on 4 vCPUs (Intel Xeon).", "Together these used 9.9 vCPU-minutes."]}}